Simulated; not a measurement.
{"material": "amorphous In₇₂Zn₁₇Al₁₁ oxide", "family": "amorphous oxide semiconductors", "design": {"base": "In", "second": "Al", "second_percent": 11, "third": "Zn", "third_percent": 17, "fourth": null, "fourth_percent": 0}, "nominal_atomic_percent": {"Al": 4.55, "In": 29.81, "O": 58.59, "Zn": 7.04}, "method": "One cell of this glass, which learned potentials quenched from the melt and DFT then relaxed. One cell's values scatter about the glass's. Springs kept the hot anions from pairing. So fast a quench leaves more disorder than a real glass has, and the composition may really crystallise or unmix. VASP then calculated the cells in r²SCAN+rVV10 at one k-point, without spin. A cell counts as relaxed if no force is over 0.15 eV/Å. A learned potential proposes how the ions follow a strain or a field, and directions in which it slides are pinned. That can leave one cell's modulus a fifth too high. The moduli are Voigt's averages, an upper bound. Neighbours are counted within 1.32 times the cation's usual distance to its three nearest anions, and their means are over the cations. The mean bond length averages each kind of bond's median. The formation energy is from the elements' crystals and molecules, whose runs had their own cutoff and k-meshes, with no correction. The electrons' responses are plain r²SCAN's. ε∞ is from our DFT code, by perturbation theory on a 3×3×3 mesh, with the cells as VASP had relaxed them. The ions' part of κ is VASP's, with Born charges from a finite field at one k-point. The spectrum is VASP's, of independent electrons on a 3×3×3 mesh, with the empty bands raised by HSE06's shift. Tauc's line is fitted where α is 30,000 to 200,000 per cm, and no gap is given where it ends well below the cells' lowest transitions. The index is at 633 nm, from our DFT code's ε∞, with that spectrum's dispersion.", "check_against_measurements": {"summary": "Against measurements on dense films and bulk glasses of oxides and oxynitrides, this method's mean error, and its root-mean-square error in a change, were: density 1% low and 5% (45 cases); Young's modulus 18% low and 21% (29 cases); index 1% high and 3% (34 cases); dielectric constant κ 3% low and 37% (76 cases); Tauc gap 13% low and 23% (31 cases, and 1 with no value). Over amorphous materials of all sorts, they were 1% high and 2% for 50 bond lengths, and 1% high and 13% for 53 coordination numbers. No formation energy or thermal conductivity was compared. Those cases had ε∞ from VASP's finite field at one k-point, so the index and κ with our DFT code's ε∞ haven't been compared with measurements.", "properties": {"density": {"bar": "met", "least_change_taken_as_resolved": "12%"}, "Young's modulus": {"bar": "missed, with an error in a change of 21% (23% among films), against a bar of 11% and 64% for predicting no change", "least_change_taken_as_resolved": "26%"}, "refractive index": {"bar": "missed, with an error in a change of 4.1% among films, against a bar of 3.5% and 19% for predicting no change", "least_change_taken_as_resolved": "7%"}, "dielectric constant κ": {"bar": "missed, with an error in a change of 37% (45% among films), against a bar of 15% and 90% for predicting no change", "least_change_taken_as_resolved": "57%"}, "mean bond length": {"bar": "missed, with an error in a change of 2.7% among films, against a bar of 2% and 22% for predicting no change", "least_change_taken_as_resolved": "4%"}, "mean coordination number": {"bar": "missed, with an error in a change of 13% (15% among films), against a bar of 10% and 69% for predicting no change", "least_change_taken_as_resolved": "17%"}}}, "atoms_in_the_cell": {"Al": 4, "In": 30, "O": 58, "Zn": 7}, "density_g_per_cm3": 6.42, "youngs_modulus_gpa": 107.959, "mean_coordination": 5.244, "mean_bond_length_angstrom": 2.097, "formation_energy_ev_per_atom": -1.887, "static_dielectric_constant": 14.224, "refractive_index": 2.158, "bulk_modulus_gpa": 104.135, "shear_modulus_gpa": 40.671, "electronic_dielectric_constant": 4.371, "hse06_gap_between_levels_at_gamma_ev": 2.197, "failures": [], "structure_from_the_learned_potential": {"cubic_cell_side_angstrom": 10.883, "positions_angstrom": {"Al": [[7.619, 2.49, 4.388], [8.982, 9.7, 4.623], [4.978, 9.619, 7.841], [7.554, 4.839, 7.723]], "In": [[3.705, 9.106, 10.675], [6.565, 0.68, 10.117], [1.268, 2.911, 7.23], [4.583, 4.687, 5.46], [3.74, 0.333, 2.067], [2.318, 6.912, 8.257], [9.825, 9.07, 10.6], [8.627, 0.363, 1.921], [0.664, 9.967, 7.304], [5.657, 6.922, 8.842], [0.891, 9.387, 3.797], [10.094, 6.404, 8.27], [6.043, 10.342, 4.69], [6.525, 8.865, 1.336], [3.191, 0.808, 5.712], [4.033, 7.538, 3.122], [10.582, 3.897, 1.904], [7.919, 4.151, 10.649], [1.484, 6.77, 0.512], [9.889, 1.375, 9.729], [6.719, 7.132, 5.438], [5.716, 2.48, 2.218], [9.399, 6.915, 2.689], [8.326, 9.468, 7.7], [6.788, 5.314, 2.618], [5.952, 1.88, 7.12], [9.515, 4.884, 5.318], [1.535, 5.828, 4.916], [4.609, 4.131, 9.79], [3.253, 1.222, 9.34]], "O": [[2.551, 3.234, 9.03], [5.335, 6.113, 3.938], [6.492, 4.997, 9.229], [3.858, 5.948, 9.327], [0.457, 4.78, 6.462], [4.752, 10.493, 9.362], [2.133, 7.662, 4.011], [8.585, 6.044, 6.797], [3.397, 6.477, 1.466], [4.204, 2.787, 6.334], [10.338, 2.125, 7.834], [2.945, 4.555, 4.0], [7.517, 9.861, 3.16], [1.972, 9.89, 5.598], [2.093, 0.765, 7.678], [7.476, 7.133, 1.798], [0.136, 2.625, 0.065], [2.653, 0.283, 0.185], [0.871, 5.811, 9.442], [9.936, 0.018, 3.659], [8.976, 4.695, 8.954], [4.962, 10.877, 6.622], [9.274, 2.861, 4.904], [8.902, 7.944, 9.086], [1.84, 10.787, 2.724], [6.259, 3.605, 4.023], [5.96, 4.166, 0.916], [10.22, 10.317, 8.918], [3.087, 6.22, 6.292], [1.529, 2.071, 5.282], [5.622, 0.72, 1.12], [4.522, 0.761, 3.974], [7.779, 2.049, 2.682], [10.602, 7.735, 1.157], [10.272, 0.058, 0.672], [3.644, 8.522, 7.753], [4.958, 8.534, 4.845], [7.469, 0.521, 8.165], [4.447, 9.19, 1.871], [8.103, 2.057, 10.619], [7.48, 3.275, 6.922], [6.364, 8.553, 7.781], [7.848, 10.041, 0.237], [10.021, 8.325, 4.13], [8.091, 5.984, 4.18], [1.401, 4.773, 1.08], [0.621, 2.325, 2.739], [5.194, 2.225, 9.222], [8.79, 4.812, 1.557], [9.689, 10.401, 6.237], [0.618, 7.815, 7.34], [3.597, 2.694, 2.049], [5.501, 8.077, 10.547], [7.653, 8.994, 5.604], [7.222, 1.108, 5.396], [1.966, 8.279, 10.079], [10.753, 5.393, 3.607], [5.999, 5.708, 6.811]], "Zn": [[0.992, 0.971, 1.254], [2.323, 2.76, 3.597], [10.714, 1.603, 4.379], [3.188, 4.645, 1.972], [1.124, 4.015, 10.108], [3.229, 8.273, 5.826], [8.816, 1.603, 6.79]]}}, "structure_relaxed_by_dft": {"cubic_cell_side_angstrom": 10.85, "positions_angstrom": {"Al": [[7.595, 2.505, 4.407], [8.944, 9.672, 4.582], [4.955, 9.59, 7.809], [7.521, 4.818, 7.698]], "In": [[3.683, 9.058, 10.621], [6.548, 0.675, 10.087], [1.284, 2.92, 7.222], [4.576, 4.659, 5.441], [3.724, 0.321, 2.039], [2.304, 6.879, 8.232], [9.839, 9.042, 10.561], [8.596, 0.407, 1.884], [0.682, 9.939, 7.27], [5.648, 6.881, 8.807], [0.874, 9.342, 3.76], [10.071, 6.363, 8.23], [6.026, 10.315, 4.662], [6.512, 8.849, 1.309], [3.186, 0.822, 5.684], [4.022, 7.522, 3.107], [10.528, 3.869, 1.92], [7.903, 4.126, 10.622], [1.47, 6.755, 0.532], [9.853, 1.374, 9.677], [6.706, 7.111, 5.445], [5.675, 2.456, 2.262], [9.359, 6.877, 2.694], [8.31, 9.42, 7.677], [6.746, 5.297, 2.618], [5.949, 1.876, 7.108], [9.475, 4.856, 5.33], [1.528, 5.809, 4.898], [4.595, 4.117, 9.83], [3.264, 1.226, 9.305]], "O": [[2.571, 3.24, 9.04], [5.307, 6.1, 3.938], [6.473, 4.958, 9.214], [3.847, 5.922, 9.29], [0.45, 4.794, 6.482], [4.751, 10.461, 9.333], [2.113, 7.625, 3.967], [8.535, 6.046, 6.784], [3.4, 6.471, 1.437], [4.185, 2.772, 6.331], [10.319, 2.128, 7.795], [2.942, 4.53, 3.988], [7.504, 9.844, 3.138], [1.965, 9.875, 5.554], [2.096, 0.779, 7.652], [7.433, 7.12, 1.821], [0.099, 2.633, 0.063], [2.64, 0.273, 0.163], [0.861, 5.8, 9.434], [9.911, 0.004, 3.613], [8.949, 4.661, 8.916], [4.949, 0.0, 6.593], [9.268, 2.845, 4.883], [8.885, 7.902, 9.068], [1.846, 10.738, 2.709], [6.214, 3.599, 4.044], [5.918, 4.138, 0.927], [10.201, 10.279, 8.871], [3.083, 6.202, 6.27], [1.524, 2.087, 5.271], [5.624, 0.708, 1.13], [4.525, 0.801, 3.937], [7.753, 2.078, 2.691], [10.576, 7.734, 1.192], [10.248, 0.06, 0.655], [3.588, 8.529, 7.75], [4.927, 8.525, 4.828], [7.47, 0.518, 8.145], [4.438, 9.161, 1.853], [8.087, 2.036, 10.628], [7.46, 3.279, 6.842], [6.335, 8.516, 7.733], [7.839, 10.009, 0.21], [9.981, 8.279, 4.134], [8.052, 5.943, 4.184], [1.38, 4.766, 1.118], [0.613, 2.294, 2.723], [5.205, 2.228, 9.2], [8.753, 4.817, 1.557], [9.661, 10.39, 6.198], [0.615, 7.787, 7.297], [3.572, 2.683, 2.0], [5.491, 8.047, 10.496], [7.63, 8.972, 5.583], [7.207, 1.095, 5.376], [1.913, 8.27, 10.054], [10.713, 5.362, 3.616], [5.969, 5.685, 6.809]], "Zn": [[0.993, 0.968, 1.232], [2.309, 2.744, 3.565], [10.693, 1.567, 4.373], [3.181, 4.639, 1.97], [1.126, 4.007, 10.105], [3.2, 8.254, 5.804], [8.834, 1.529, 6.728]]}}, "run_times": ["melt and quench on the learned potential PET-MAD-S 1.6, 6 runs (99 atoms): 8,527 to 14,964 s each on 4 vCPUs (AMD EPYC).", "r²SCAN response to a field in our DFT code, 4 runs (99 atoms): 25 to 34 s each on one H100."]}